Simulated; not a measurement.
{"material": "amorphous Sn₇₃Ge₂₁Zr₆ oxide", "family": "amorphous oxide semiconductors", "design": {"base": "Sn", "second": "Zr", "second_percent": 6, "third": "Ge", "third_percent": 21, "fourth": null, "fourth_percent": 0}, "nominal_atomic_percent": {"Ge": 7.0, "O": 66.67, "Sn": 24.33, "Zr": 2.0}, "method": "One cell of this glass, which learned potentials quenched from the melt and DFT then relaxed. One cell's values scatter about the glass's. Springs kept the hot anions from pairing. So fast a quench leaves more disorder than a real glass has, and the composition may really crystallise or unmix. VASP then calculated the cells in r²SCAN+rVV10 at one k-point, without spin. A cell counts as relaxed if no force is over 0.15 eV/Å. A learned potential proposes how the ions follow a strain or a field, and directions in which it slides are pinned. That can leave one cell's modulus a fifth too high. The moduli are Voigt's averages, an upper bound. Neighbours are counted within 1.32 times the cation's usual distance to its three nearest anions, and their means are over the cations. The mean bond length averages each kind of bond's median. The formation energy is from the elements' crystals and molecules, whose runs had their own cutoff and k-meshes, with no correction. The electrons' responses are plain r²SCAN's. ε∞ is from our DFT code, by perturbation theory on a 3×3×3 mesh, with the cells as VASP had relaxed them. The ions' part of κ is VASP's, with Born charges from a finite field at one k-point. The spectrum is VASP's, of independent electrons on a 3×3×3 mesh, with the empty bands raised by HSE06's shift. Tauc's line is fitted where α is 30,000 to 200,000 per cm, and no gap is given where it ends well below the cells' lowest transitions. The index is at 633 nm, from our DFT code's ε∞, with that spectrum's dispersion.", "check_against_measurements": {"summary": "Against measurements on dense films and bulk glasses of oxides and oxynitrides, this method's mean error, and its root-mean-square error in a change, were: density 1% low and 5% (45 cases); Young's modulus 18% low and 21% (29 cases); index 1% high and 3% (34 cases); dielectric constant κ 3% low and 37% (76 cases); Tauc gap 13% low and 23% (31 cases, and 1 with no value). Over amorphous materials of all sorts, they were 1% high and 2% for 50 bond lengths, and 1% high and 13% for 53 coordination numbers. No formation energy or thermal conductivity was compared. Those cases had ε∞ from VASP's finite field at one k-point, so the index and κ with our DFT code's ε∞ haven't been compared with measurements.", "properties": {"density": {"bar": "met", "least_change_taken_as_resolved": "12%"}, "Young's modulus": {"bar": "missed, with an error in a change of 21% (23% among films), against a bar of 11% and 64% for predicting no change", "least_change_taken_as_resolved": "26%"}, "refractive index": {"bar": "missed, with an error in a change of 4.1% among films, against a bar of 3.5% and 19% for predicting no change", "least_change_taken_as_resolved": "7%"}, "dielectric constant κ": {"bar": "missed, with an error in a change of 37% (45% among films), against a bar of 15% and 90% for predicting no change", "least_change_taken_as_resolved": "57%"}, "mean bond length": {"bar": "missed, with an error in a change of 2.7% among films, against a bar of 2% and 22% for predicting no change", "least_change_taken_as_resolved": "4%"}, "mean coordination number": {"bar": "missed, with an error in a change of 13% (15% among films), against a bar of 10% and 69% for predicting no change", "least_change_taken_as_resolved": "17%"}}}, "atoms_in_the_cell": {"Ge": 7, "O": 66, "Sn": 24, "Zr": 2}, "density_g_per_cm3": 5.902, "youngs_modulus_gpa": 103.764, "mean_coordination": 5.545, "mean_bond_length_angstrom": 2.018, "formation_energy_ev_per_atom": -1.832, "static_dielectric_constant": 13.064, "refractive_index": 2.043, "bulk_modulus_gpa": 96.064, "shear_modulus_gpa": 39.305, "electronic_dielectric_constant": 3.996, "hse06_gap_between_levels_at_gamma_ev": 2.349, "failures": [], "structure_from_the_learned_potential": {"cubic_cell_side_angstrom": 10.914, "positions_angstrom": {"Ge": [[7.707, 3.267, 5.224], [7.261, 9.571, 6.22], [2.869, 2.007, 10.452], [1.35, 4.703, 9.429], [6.286, 6.962, 2.852], [7.393, 10.06, 9.361], [3.715, 7.524, 1.248]], "O": [[3.908, 5.805, 1.029], [5.202, 8.076, 2.07], [0.083, 8.692, 4.241], [4.348, 0.678, 4.084], [3.378, 8.593, 10.775], [2.055, 3.593, 10.634], [9.531, 5.642, 6.705], [4.425, 4.476, 3.55], [8.218, 6.808, 10.494], [7.49, 6.877, 7.614], [2.249, 2.554, 2.972], [2.232, 1.781, 8.763], [0.723, 8.758, 0.304], [5.404, 6.152, 9.743], [10.606, 1.425, 1.887], [4.418, 6.133, 6.719], [5.136, 0.352, 1.793], [1.767, 10.548, 2.922], [9.939, 3.692, 2.521], [2.949, 9.263, 5.478], [8.461, 4.411, 0.785], [8.076, 7.352, 2.88], [8.23, 8.217, 5.412], [2.066, 9.913, 8.831], [10.324, 6.733, 1.618], [6.588, 5.56, 1.848], [7.252, 9.827, 3.062], [3.915, 3.111, 6.35], [6.903, 0.83, 9.659], [10.4, 6.052, 4.193], [0.081, 0.943, 4.558], [3.652, 8.087, 8.233], [0.064, 2.019, 7.431], [0.024, 10.388, 6.806], [9.826, 9.54, 1.914], [1.181, 7.153, 7.315], [10.729, 0.167, 10.232], [8.061, 4.856, 4.255], [6.234, 3.256, 10.28], [2.473, 7.891, 2.426], [10.551, 4.81, 9.449], [6.195, 10.811, 5.473], [8.061, 10.077, 7.74], [8.381, 9.63, 10.666], [9.252, 2.255, 10.003], [6.665, 4.412, 6.217], [7.801, 4.637, 8.946], [2.069, 6.399, 4.934], [10.359, 7.712, 9.329], [5.909, 9.075, 9.457], [2.046, 6.185, 9.963], [4.291, 0.902, 10.178], [1.655, 4.486, 7.669], [2.344, 0.807, 5.995], [5.773, 8.647, 6.654], [5.982, 6.564, 4.555], [7.992, 2.157, 6.967], [6.508, 2.415, 4.315], [4.0, 2.662, 1.037], [9.33, 2.669, 4.929], [2.19, 0.772, 0.648], [4.653, 0.147, 7.795], [8.62, 10.6, 5.205], [7.412, 1.671, 1.7], [1.398, 4.991, 2.533], [0.982, 3.683, 5.288]], "Sn": [[4.046, 9.939, 9.29], [4.223, 10.877, 5.95], [0.479, 5.581, 5.974], [9.001, 9.134, 3.703], [6.835, 5.256, 10.749], [5.6, 7.303, 8.184], [2.949, 7.475, 6.404], [1.186, 10.243, 4.959], [4.776, 4.619, 5.42], [6.407, 0.603, 3.482], [2.03, 2.682, 6.783], [9.608, 8.171, 0.319], [3.15, 4.293, 2.07], [7.734, 6.272, 5.698], [0.329, 2.702, 3.588], [0.494, 10.607, 1.163], [7.71, 2.659, 8.889], [5.851, 1.602, 0.396], [3.256, 0.897, 2.43], [9.676, 1.086, 6.158], [8.973, 5.463, 2.508], [9.148, 2.507, 1.017], [0.952, 6.873, 3.084], [0.677, 0.398, 8.538]], "Zr": [[9.208, 6.095, 8.748], [1.498, 7.98, 9.441]]}}, "structure_relaxed_by_dft": {"cubic_cell_side_angstrom": 10.894, "positions_angstrom": {"Ge": [[7.705, 3.265, 5.206], [7.259, 9.562, 6.203], [2.859, 2.01, 10.449], [1.346, 4.699, 9.427], [6.282, 6.99, 2.847], [7.385, 10.043, 9.343], [3.713, 7.51, 1.234]], "O": [[3.936, 5.787, 1.032], [5.201, 8.091, 2.041], [0.093, 8.672, 4.23], [4.342, 0.718, 4.096], [3.366, 8.596, 10.755], [2.018, 3.582, 10.65], [9.51, 5.598, 6.696], [4.433, 4.439, 3.531], [8.188, 6.791, 10.475], [7.473, 6.87, 7.598], [2.226, 2.549, 2.955], [2.218, 1.79, 8.757], [0.716, 8.73, 0.307], [5.375, 6.148, 9.721], [10.561, 1.394, 1.907], [4.413, 6.11, 6.717], [5.124, 0.342, 1.798], [1.773, 10.513, 2.937], [9.945, 3.699, 2.48], [2.958, 9.238, 5.467], [8.415, 4.37, 0.77], [8.08, 7.343, 2.889], [8.235, 8.2, 5.417], [2.054, 9.912, 8.821], [10.297, 6.706, 1.61], [6.606, 5.573, 1.857], [7.21, 9.773, 3.082], [3.914, 3.103, 6.343], [6.874, 0.831, 9.638], [10.388, 6.041, 4.2], [0.104, 0.94, 4.568], [3.637, 8.082, 8.209], [0.051, 2.022, 7.419], [0.021, 10.356, 6.81], [9.8, 9.512, 1.919], [1.168, 7.15, 7.282], [10.699, 0.186, 10.24], [8.06, 4.85, 4.243], [6.179, 3.256, 10.257], [2.484, 7.874, 2.432], [10.525, 4.803, 9.46], [6.203, 10.826, 5.477], [8.065, 10.084, 7.722], [8.37, 9.618, 10.656], [9.224, 2.241, 9.945], [6.649, 4.406, 6.197], [7.76, 4.629, 8.92], [2.098, 6.358, 4.924], [10.336, 7.7, 9.302], [5.901, 9.055, 9.431], [2.068, 6.182, 9.935], [4.277, 0.89, 10.174], [1.65, 4.47, 7.665], [2.352, 0.793, 6.013], [5.759, 8.648, 6.632], [5.968, 6.573, 4.547], [7.976, 2.166, 6.937], [6.527, 2.423, 4.255], [4.002, 2.661, 1.036], [9.33, 2.659, 4.9], [2.181, 0.768, 0.664], [4.64, 0.159, 7.787], [8.617, 10.589, 5.169], [7.415, 1.636, 1.674], [1.401, 5.001, 2.505], [0.992, 3.668, 5.278]], "Sn": [[4.038, 9.927, 9.277], [4.232, 10.845, 5.941], [0.484, 5.56, 5.959], [8.988, 9.107, 3.701], [6.794, 5.246, 10.734], [5.582, 7.291, 8.163], [2.948, 7.452, 6.387], [1.19, 10.215, 4.969], [4.764, 4.609, 5.403], [6.405, 0.597, 3.473], [2.031, 2.669, 6.777], [9.584, 8.145, 0.317], [3.141, 4.283, 2.059], [7.722, 6.259, 5.684], [0.31, 2.694, 3.585], [0.496, 10.572, 1.18], [7.662, 2.658, 8.859], [5.833, 1.599, 0.4], [3.246, 0.893, 2.443], [9.66, 1.079, 6.145], [8.935, 5.442, 2.48], [9.144, 2.484, 0.991], [0.945, 6.865, 3.072], [0.658, 0.411, 8.538]], "Zr": [[9.186, 6.08, 8.727], [1.494, 7.971, 9.407]]}}, "run_times": ["r²SCAN response to a field in our DFT code, 4 runs (99 to 102 atoms): 28 to 32 s each on one H100."]}